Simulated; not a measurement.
{"formula": "La4IrTe3", "space_group": "P2/c", "property": "electric field gradients and quadrupole couplings", "method": {"name": "r²SCAN+rVV10", "program": "dft", "known_error": "These runs use the DFT code's usual PAW data, as the ground state did."}, "notes": ["The gradients are for atoms at rest. Vzz is the tensor's principal value of largest size. A coupling is the size of eQVzz/h, for the isotope's tabulated quadrupole moment Q (Stone, IAEA, INDC(NDS)-0833, 2021). A site's number counts its element's sites in the structure's order.", "Spin–orbit coupling is left out, which can move the gradients at and beside Ir and Te. In our tests it moved some heavy elements' by next to nothing, and Bi's in Bi₂Se₃ by over half.", "The gradients are those of the magnetic state, whose order, uneven filling of the orbitals or slight distortion can give a site a gradient or an asymmetry that the structure's symmetry forbids. Where it makes a site's atoms differ, the largest is given. An NQR line leaves out the hyperfine field of that order, which would split it."], "caution": "The crystal's structure or ground state is in some doubt; see the notes after the results.", "structure": {"cell": {"a": 7.986, "b": 9.138, "c": 7.617, "beta": 108.96}, "sites": [["La", "4g", 0.2085, 0.1117, 0.0157], ["La", "4g", 0.234, 0.347, 0.4785], ["Ir", "2e", 0, 0.1244, 0.25], ["Te", "2e", 0, 0.6177, 0.25], ["Te", "2f", 0.5, 0.3842, 0.25], ["Te", "2f", 0.5, 0.8785, 0.25]], "relaxed_in": "r²SCAN+rVV10", "starting_structure": "a guess, made by putting other elements into another crystal's structure, and relaxing or resizing it with learned potentials"}, "values": {"sites": {"La1": {"Vzz_1e21_V_per_m2": 4.54, "asymmetry": 0.35, "isotope": "139La", "quadrupole_coupling_size_MHz": 22.6, "highest_NQR_line_MHz": 4.79}, "La2": {"Vzz_1e21_V_per_m2": -1.85, "asymmetry": 0.76, "isotope": "139La", "quadrupole_coupling_size_MHz": 9.22, "highest_NQR_line_MHz": 1.86}, "Ir": {"Vzz_1e21_V_per_m2": 36.0, "asymmetry": 0.13, "Vzz_axis": "towards a neighbouring La", "isotope": "191Ir", "quadrupole_coupling_size_MHz": 711, "highest_NQR_line_MHz": 356}, "Te1": {"Vzz_1e21_V_per_m2": 1.19, "asymmetry": 0.63}, "Te2": {"Vzz_1e21_V_per_m2": -9.05, "asymmetry": 0.01}, "Te3": {"Vzz_1e21_V_per_m2": 8.45, "asymmetry": 0.12}}}, "ground_state": {"method": "r²SCAN+rVV10", "program": "dft", "energy_above_hull_meV_per_atom": 6, "magnetic_order": "ferromagnetic", "kind_of_order_is_decided_in_this_method": false}, "notes_on_the_results": {"notes": ["By Löwdin's projections in the DFT code, Ir's d orbitals hold 8.04 electrons, and dxy + dx²−y² − (dxz + dyz)/2 − dz² is +0.02, with z along the axis of Vzz. These counts move charge from anions to cations, so they compare only between sites with like neighbours, and to about 0.03 electron. A positive imbalance makes Vzz more positive, but uneven p orbitals, which aren't counted, often outweigh it.", "The gradient at Ir is less sure than the known error says.", "At La1, La2, Te1, Te2 and Te3, a coarser mesh of k-points may change the gradient by up to a quarter, or by 0.04 × 10²¹ V/m² where it is small.", "The remaining notes are on the crystal's structure and ground state.", "Learned potentials relaxed some other structures of this formula and put them higher, and DFT didn't calculate them, so one may still be lower.", "The magnetic order is undecided, since a rougher run with opposed spins, which are slight within the atomic spheres, ended near or below parallel spins and wasn't followed up. DFT often gives a metal weak moments that the real one lacks, so this one's may not be real."]}, "run_times": {"this_property": ["r²SCAN+rVV10 single point with electric field gradients (16 atoms, 392 k-points, spin-polarised): 7.6 min on 16 vCPUs (Intel Xeon).", "r²SCAN+rVV10 single point with electric field gradients on a coarser k-mesh as a check (16 atoms, 180 k-points, spin-polarised): 6.0 min on 16 vCPUs (Intel Xeon).", "r²SCAN+rVV10 single point (16 atoms, 180 k-points, spin-polarised): 4.7 min on 16 vCPUs (Intel Xeon).", "Together these used 4.9 vCPU-hours."]}}